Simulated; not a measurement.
{"formula": "InAlN2", "space_group": "Pna2_1", "property": "infrared spectrum", "method": {"name": "r²SCAN, from the harmonic vibrations at Γ and the Born charges", "program": "dft", "known_error": "In our tests of r²SCAN on 200 measured infrared and Raman lines of 41 crystals, half of the frequencies were within 1.6% and nine in ten within 7%, soft ones worst, but no intensity was compared with a measurement."}, "notes": ["By symmetry, the optical modes are 12A2, seen in Raman spectra alone; and 11A1 + 11B1 + 11B2, seen in both Raman and infrared spectra.", "Only a few kinds of bond are examined in naming a mode's motion, so it may also stretch others.", "The lines are at their harmonic, transverse frequencies. Stability away from Γ wasn't calculated. Intensities are areas, averaged over directions and for a mole of the formula as it's written. A relative one has the largest as 100, and is null where symmetry forbids the line. Brackets give the direction of the field that is absorbed. Only the main shares of the kinetic energy are given.", "The remaining notes are on the crystal's structure and ground state.", "The gap in r²SCAN is typically 20 to 30% too narrow, by our tests."], "caution": "Some of these results are doubtful; see the notes after them.", "values": {"infrared_active_lines": 33, "strongest_line_cm-1": 547, "its_intensity_km_per_mol": 588, "total_intensity_km_per_mol": 4001, "highest_polar_longitudinal_frequency_cm-1": 801, "lines": [{"frequency_cm-1": 110, "symmetry": "A1 (∥ c)", "relative_intensity": 0, "raman_active": true, "kinetic_energy": "In 92%"}, {"frequency_cm-1": 117, "symmetry": "B1 (∥ a)", "relative_intensity": 0, "raman_active": true, "kinetic_energy": "In 84%"}, {"frequency_cm-1": 117, "symmetry": "A2", "relative_intensity": null, "raman_active": true, "kinetic_energy": "In 88%"}, {"frequency_cm-1": 127, "symmetry": "A2", "relative_intensity": null, "raman_active": true, "kinetic_energy": "In 93%"}, {"frequency_cm-1": 151, "symmetry": "A1 (∥ c)", "relative_intensity": 0, "raman_active": true, "kinetic_energy": "In 91%"}, {"frequency_cm-1": 155, "symmetry": "B1 (∥ a)", "relative_intensity": 0, "raman_active": true, "kinetic_energy": "In 89%"}, {"frequency_cm-1": 161, "symmetry": "B2 (∥ b)", "relative_intensity": 0, "raman_active": true, "kinetic_energy": "In 89%"}, {"frequency_cm-1": 168, "symmetry": "B2 (∥ b)", "relative_intensity": 0, "raman_active": true, "kinetic_energy": "In 97%"}, {"frequency_cm-1": 181, "symmetry": "A2", "relative_intensity": null, "raman_active": true, "kinetic_energy": "In 94%"}, {"frequency_cm-1": 256, "symmetry": "B1 (∥ a)", "relative_intensity": 9, "raman_active": true, "kinetic_energy": "Al 49%, In 29%, N 22%"}, {"frequency_cm-1": 260, "symmetry": "A1 (∥ c)", "relative_intensity": 16, "raman_active": true, "kinetic_energy": "Al 49%, In 26%, N 25%"}, {"frequency_cm-1": 276, "symmetry": "A1 (∥ c)", "relative_intensity": 2, "raman_active": true, "kinetic_energy": "Al 65%, N 26%"}, {"frequency_cm-1": 289, "symmetry": "A2", "relative_intensity": null, "raman_active": true, "kinetic_energy": "Al 73%, N 25%"}, {"frequency_cm-1": 293, "symmetry": "B2 (∥ b)", "relative_intensity": 12, "raman_active": true, "kinetic_energy": "Al 47%, In 31%, N 22%"}, {"frequency_cm-1": 343, "symmetry": "A2", "relative_intensity": null, "raman_active": true, "kinetic_energy": "Al 59%, N 30%"}, {"frequency_cm-1": 346, "symmetry": "B1 (∥ a)", "relative_intensity": 0, "raman_active": true, "kinetic_energy": "Al 63%, N 26%"}, {"frequency_cm-1": 401, "symmetry": "B2 (∥ b)", "relative_intensity": 5, "raman_active": true, "kinetic_energy": "Al 68%, N 25%"}, {"frequency_cm-1": 415, "symmetry": "A1 (∥ c)", "relative_intensity": 0, "raman_active": true, "kinetic_energy": "Al 77%, N 18%"}, {"frequency_cm-1": 421, "symmetry": "B1 (∥ a)", "relative_intensity": 0, "raman_active": true, "kinetic_energy": "Al 54%, N 34%"}, {"frequency_cm-1": 430, "symmetry": "B2 (∥ b)", "relative_intensity": 0, "raman_active": true, "kinetic_energy": "Al 81%, N 15%"}, {"frequency_cm-1": 436, "symmetry": "A2", "relative_intensity": null, "raman_active": true, "kinetic_energy": "Al 68%, N 31%"}, {"frequency_cm-1": 487, "symmetry": "A2", "relative_intensity": null, "raman_active": true, "kinetic_energy": "N 80%, Al 16%"}, {"frequency_cm-1": 510, "symmetry": "A1 (∥ c)", "relative_intensity": 56, "raman_active": true, "kinetic_energy": "N 90%"}, {"frequency_cm-1": 510, "symmetry": "B1 (∥ a)", "relative_intensity": 2, "raman_active": true, "kinetic_energy": "N 86%"}, {"frequency_cm-1": 518, "symmetry": "A1 (∥ c)", "relative_intensity": 20, "raman_active": true, "kinetic_energy": "N 90%"}, {"frequency_cm-1": 524, "symmetry": "B2 (∥ b)", "relative_intensity": 19, "raman_active": true, "kinetic_energy": "N 96%"}, {"frequency_cm-1": 547, "symmetry": "B1 (∥ a)", "relative_intensity": 100, "raman_active": true, "kinetic_energy": "N 79%, Al 18%"}, {"frequency_cm-1": 555, "symmetry": "A2", "relative_intensity": null, "raman_active": true, "kinetic_energy": "N 92%"}, {"frequency_cm-1": 575, "symmetry": "B2 (∥ b)", "relative_intensity": 54, "raman_active": true, "kinetic_energy": "N 73%, Al 26%"}, {"frequency_cm-1": 579, "symmetry": "A1 (∥ c)", "relative_intensity": 81, "raman_active": true, "kinetic_energy": "N 69%, Al 30%", "motion": "stretches Al–N"}, {"frequency_cm-1": 582, "symmetry": "B1 (∥ a)", "relative_intensity": 43, "raman_active": true, "kinetic_energy": "N 74%, Al 25%", "motion": "stretches Al–N"}, {"frequency_cm-1": 583, "symmetry": "A2", "relative_intensity": null, "raman_active": true, "kinetic_energy": "N 85%"}, {"frequency_cm-1": 592, "symmetry": "A1 (∥ c)", "relative_intensity": 14, "raman_active": true, "kinetic_energy": "N 97%"}, {"frequency_cm-1": 610, "symmetry": "B2 (∥ b)", "relative_intensity": 63, "raman_active": true, "kinetic_energy": "N 84%, Al 15%", "motion": "stretches Al–N"}, {"frequency_cm-1": 624, "symmetry": "B2 (∥ b)", "relative_intensity": 31, "raman_active": true, "kinetic_energy": "N 80%, Al 19%", "motion": "stretches Al–N"}, {"frequency_cm-1": 642, "symmetry": "A2", "relative_intensity": null, "raman_active": true, "kinetic_energy": "N 76%, Al 24%", "motion": "stretches Al–N"}, {"frequency_cm-1": 656, "symmetry": "B1 (∥ a)", "relative_intensity": 0, "raman_active": true, "kinetic_energy": "N 79%, Al 21%", "motion": "stretches Al–N"}, {"frequency_cm-1": 678, "symmetry": "A1 (∥ c)", "relative_intensity": 0, "raman_active": true, "kinetic_energy": "N 76%, Al 24%", "motion": "stretches Al–N"}, {"frequency_cm-1": 687, "symmetry": "B1 (∥ a)", "relative_intensity": 44, "raman_active": true, "kinetic_energy": "N 82%, Al 17%", "motion": "stretches Al–N"}, {"frequency_cm-1": 695, "symmetry": "A2", "relative_intensity": null, "raman_active": true, "kinetic_energy": "N 81%, Al 19%", "motion": "stretches Al–N"}, {"frequency_cm-1": 695, "symmetry": "B2 (∥ b)", "relative_intensity": 22, "raman_active": true, "kinetic_energy": "N 87%", "motion": "stretches Al–N"}, {"frequency_cm-1": 710, "symmetry": "B2 (∥ b)", "relative_intensity": 14, "raman_active": true, "kinetic_energy": "N 93%", "motion": "stretches Al–N"}, {"frequency_cm-1": 713, "symmetry": "A1 (∥ c)", "relative_intensity": 51, "raman_active": true, "kinetic_energy": "N 80%, Al 20%", "motion": "stretches Al–N"}, {"frequency_cm-1": 722, "symmetry": "A2", "relative_intensity": null, "raman_active": true, "kinetic_energy": "N 85%, Al 15%", "motion": "stretches Al–N"}, {"frequency_cm-1": 736, "symmetry": "B1 (∥ a)", "relative_intensity": 19, "raman_active": true, "kinetic_energy": "N 85%", "motion": "stretches Al–N"}]}, "structure": {"cell": {"a": 5.714, "b": 6.646, "c": 5.359}, "sites": [["In", "4a", 0.0908, 0.1235, 0], ["Al", "4a", 0.0761, 0.6256, 0.0028], ["N", "4a", 0.0596, 0.6032, 0.3545], ["N", "4a", 0.1042, 0.147, 0.4061]], "relaxed_in": "r²SCAN", "starting_structure": "a calculated one from the Materials Project"}, "ground_state": {"method": "r²SCAN", "program": "dft", "energy_above_hull_meV_per_atom": 14, "magnetic_order": "none"}, "notes_on_the_results": {"notes": ["The second strongest line, at 579 cm⁻¹, is 81% as strong as the strongest, so a small error could make them change places.", "The Born charges, as means over directions and each element's atoms, are 2.88 for In, 2.54 for Al and −2.71 for N."]}, "run_times": {"this_property": ["r²SCAN DFPT Γ-point phonons, permittivity and Born charges with their ground state (16 atoms, 72 k-points, further k-points of its own for the field's response): 5 s on one H100 GPU."]}}